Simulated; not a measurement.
{"subject": "Diffusion of In along the coincidence interface of Rh(111) with β-Si3N4(0001)", "series": ["Solutes and the host's own atoms diffusing along the coincidence interface of Rh(111) with β-Si3N4(0001), in which the moving element changes", "Diffusion of In along interfaces of Rh (fcc), in which the liner or cap changes"], "method": "Plane-wave PAW r²SCAN, at a cutoff of 510 eV, with no spin–orbit coupling, zero-point energy, tunnelling or entropy. The periodic cell has 293 sites and one defect, 13.4 Å from its images. Its size is fixed, as are the atoms at its second interface, 10.7 Å away through the Rh and 12.0 Å on the other side. The perfect crystal's cell has 108 sites, and meshes that are about as dense. A learned potential proposed the defect's forms and the hops between them, some of several atoms at once, from 4.4 Å into the Rh, where heights are negative, to 1.0 Å beyond the interface. The guest wasn't tried on the sites of the Si3N4 or inside that, where it may lie lower. An optimiser of ours then relaxed on r²SCAN's forces the forms that might be lowest, and the forms and saddles of the lowest routes, aiming at 0.03 eV/Å, on 2 k-points and with a Gaussian smearing of 0.25 eV. Those runs had no spin. It passed by those of the host's hops that the potential, corrected by the case's DFT results, put about 0.3 eV or more under their route's top. For some lesser hop it found only a path that stays under the route's top, and no saddle. Hops in which atoms pass from site to site in a ring round the cell were left out. Each relaxed hop was traced from end to end, in steps that move no atom by more than about 1 Å, so a short one may have no points but its ends and its top. No frequencies were calculated. Each energy is a single point on 19 k-points, with a search for lower electronic states, extrapolated from a smearing of 0.15 eV. There the program solves a few k-points and interpolates to the rest, and the search's trials take a coarser mesh. The other methods are such single points on r²SCAN's deciding structures, on 19 k-points, scaled to their own volume of Rh: PBEsol (480 eV, lengths × 0.9943) and RPBE (480 eV, lengths × 1.0142). Lengths, charges and moments are r²SCAN's. A route is a chain of hops that carries In on without end, at least partly along the named direction, and its migration barrier is its highest point over that defect's lowest form. A guest and its vacancy or extra atom travel together, within about half the cell's width, so routes on which they part are left out. Each activation energy counts from the lowest state in its own cell, so where the interface binds the mover it can have a higher one than the crystal and still carry more. An activation energy adds the cost of forming that defect from the lowest state of In in the same cell, with the host's atoms taken from or given to the perfect crystal.", "known_errors": "In random cases without a gap, a second search, twice as hard and on another potential, changed the easiest direction's value by 0.03 eV on average (2% of the mean value), and by over 0.1 eV in 4 of 32, and the other direction's by 0.02 eV on average (1% of the mean value), and by over 0.1 eV in 3 of 32. In tests, mostly of metals' grain boundaries, a new search in a cell of about twice the area changed the easiest direction's value by 0.15 eV on average (8% of the mean value), and by over 0.1 eV in 7 of 12, and the other direction's by 0.13 eV on average (6% of the mean value), and by over 0.1 eV in 3 of 11. One ordered boundary or interface at 0 K isn't a real one, which is more disordered and has many routes.", "lab_check": "This sort missed its lab check, of activation energies along wires' interfaces. Differences between liners or caps were off by 0.39 eV, or 128% of their measured size. Real liners and caps are often amorphous, and ours are crystals.", "clean_interface": {"method": "r²SCAN", "surface_cells_of_wire_and_partner": [25, 3], "angle_between_their_shortest_lattice_vectors_deg": 30.0, "wire_strain_percent": 0, "partner_principal_strains_percent": [2.0, 2.0], "wire_thickness_A": 10.7, "partner_thickness_A": 12.0, "wire_atoms_in_a_full_layer": 25, "wire_atoms_added_at_the_interface": 0, "wires_outer_layers": [{"atoms": 25, "spacing_from_the_partners_first_layer_A": 1.95}], "pairs_across_the_interface": {"Rh-N": {"shortest_A": 2.08, "within_2.56_A": {"pairs_per_nm2": 11.5, "mean_A": 2.2}}, "Rh-Si": {"shortest_A": 2.26, "within_3.04_A": {"pairs_per_nm2": 19.2, "mean_A": 2.67}}}, "work_of_separation_J_m2": 2.5, "work_of_parting_one_layer_within_the_wire_J_m2": 3.88, "found_by": "learned potentials' searches over translations and the number of the wire's atoms, with the lowest forms relaxed in r²SCAN. The orientation and termination were chosen, and the interface was kept sharp."}, "in_the_perfect_crystal": [{"defect": "In on a site", "searched": {"PET-MAD": {"starts": 5, "forms": 1}, "r²SCAN": {"forms": 1}}, "forms": [{"form": "A", "In": {"neighbours_A": {"Rh": [2.73, 2.74, 2.74, 2.74, 2.74, 2.74, 2.74, 2.74, 2.74, 2.74, 2.74, 2.74]}, "next_atom_beyond_those_A": 3.79, "Voronoi_volume_A3": 14.5, "from_the_nearest_Rh_site_A": 0.0, "Bader_charge_e": 0.82}, "over_the_lowest_form_eV": {"r²SCAN": 0.0}}], "lowest_form_over_the_lowest_state_of_In_here_eV": {"r²SCAN": 0.0, "PBEsol": 0.0, "RPBE": 0.0}}, {"defect": "In in place of Rh, with one Rh vacancy", "searched": {"PET-MAD": {"starts": 20, "forms": 4, "paths": 9}, "r²SCAN": {"forms": 2, "paths": 2, "further_tops_looked_at": 1}}, "forms": [{"form": "A", "In": {"neighbours_A": {"Rh": [2.68, 2.68, 2.68, 2.68, 2.73, 2.73, 2.8, 2.8, 2.8, 2.8, 2.86]}, "next_atom_beyond_those_A": 3.65, "Voronoi_volume_A3": 15.9, "from_the_nearest_Rh_site_A": 0.16, "Bader_charge_e": 0.79}, "emptiest_Rh_site_before_it_was_emptied": {"neighbours_A": {"Rh": [2.69, 2.69, 2.69, 2.69, 2.69, 2.69, 2.69, 2.69, 2.69, 2.69, 2.69, 2.69]}, "next_atom_beyond_those_A": 3.8, "Voronoi_volume_A3": 13.7}, "nearest_atom_to_that_site_now_A": 2.53, "In_to_that_A": 2.53, "over_the_lowest_form_eV": {"r²SCAN": 0.0}}, {"form": "B", "In": {"neighbours_A": {"Rh": [2.73, 2.73, 2.73, 2.73, 2.73, 2.74, 2.74, 2.74, 2.74, 2.74, 2.76, 2.76]}, "next_atom_beyond_those_A": 3.78, "Voronoi_volume_A3": 14.5, "from_the_nearest_Rh_site_A": 0.01, "Bader_charge_e": 0.81}, "emptiest_Rh_site_before_it_was_emptied": {"neighbours_A": {"Rh": [2.69, 2.69, 2.69, 2.69, 2.69, 2.69, 2.69, 2.69, 2.69, 2.69, 2.69, 2.69]}, "next_atom_beyond_those_A": 3.8, "Voronoi_volume_A3": 13.7}, "nearest_atom_to_that_site_now_A": 2.6, "In_to_that_A": 4.64, "over_the_lowest_form_eV": {"r²SCAN": 0.25}}], "lowest_form_over_the_lowest_state_of_In_here_eV": {"r²SCAN": 1.55, "PBEsol": 1.75, "RPBE": 1.43}, "main_hops": [{"hop": 1, "between_forms": ["A", "A"], "atoms_that_move_A": [["In", 2.37]], "In_at_the_top": {"neighbours_A": {"Rh": [2.51, 2.51, 2.51, 2.51, 2.97, 2.97, 2.97, 2.97]}, "next_atom_beyond_those_A": 3.53, "Voronoi_volume_A3": 17.9, "Bader_charge_e": 0.83}, "top_over_its_two_ends_eV": {"r²SCAN": [0.83, 0.83]}, "top_over_the_lowest_form_eV": {"r²SCAN": 0.83}}, {"hop": 2, "between_forms": ["A", "B"], "atoms_that_move_A": [["Rh", 2.57]], "Rh_at_the_top": {"neighbours_A": {"Rh": [2.46, 2.46, 2.46, 2.47]}, "next_atom_beyond_those_A": 2.9, "Voronoi_volume_A3": 17.2, "Bader_charge_e": 0.06}, "top_over_its_two_ends_eV": {"r²SCAN": [1.88, 1.63]}, "top_over_the_lowest_form_eV": {"r²SCAN": 1.88}}], "lowest_route_in_any_direction": {"hops_in_a_repeat": 7, "repeat_A": 2.69, "highest_hop": 2, "migration_barrier_eV": {"r²SCAN": 1.88, "PBEsol": 2.02, "RPBE": 1.74}}}, {"defect": "In as an interstitial, or on a site beside an interstitial Rh atom", "not_calculated": "The learned potential put this defect's forms, and any routes that it found, over 1 eV above another's."}], "at_the_interface": [{"defect": "In on a site", "searched": {"PET-MAD": {"starts": 34, "forms": 18}, "r²SCAN": {"forms": 4}}, "forms": [{"form": "A", "In": {"height_A": -0.89, "neighbours_A": {"Rh": [2.68, 2.69, 2.71, 2.73, 2.77, 2.77, 2.79, 2.82, 2.86], "N": [2.95, 2.97], "Si": [3.03]}, "next_atom_beyond_those_A": 3.42, "Voronoi_volume_A3": 16.1, "from_the_nearest_Rh_site_A": 0.16, "Bader_charge_e": 0.85}, "over_the_lowest_form_eV": {"r²SCAN": 0.0}}, {"form": "B", "In": {"height_A": -0.82, "neighbours_A": {"Rh": [2.59, 2.59, 2.59, 2.79, 2.79, 2.79, 2.85, 2.86, 2.86], "N": [3.0, 3.08, 3.08, 3.08]}, "next_atom_beyond_those_A": 3.59, "Voronoi_volume_A3": 15.9, "from_the_nearest_Rh_site_A": 0.24, "Bader_charge_e": 0.86}, "over_the_lowest_form_eV": {"r²SCAN": 0.11}}], "lowest_form_over_the_lowest_state_of_In_here_eV": {"r²SCAN": 0.0, "PBEsol": 0.0, "RPBE": 0.0}}, {"defect": "In in place of Rh, with one Rh vacancy", "searched": {"PET-MAD": {"starts": 292, "forms": 256, "paths": 332}, "r²SCAN": {"forms": 15, "paths": 13, "further_tops_looked_at": 5}}, "forms": [{"form": "A", "In": {"height_A": -0.73, "neighbours_A": {"Rh": [2.62, 2.63, 2.7, 2.7, 2.76, 2.93, 3.08, 3.16], "N": [2.69, 2.99, 3.06]}, "next_atom_beyond_those_A": 3.34, "Voronoi_volume_A3": 17.5, "from_the_nearest_Rh_site_A": 0.53, "Bader_charge_e": 0.9}, "emptiest_Rh_site_before_it_was_emptied": {"height_A": -0.85, "neighbours_A": {"N": [2.32, 2.78], "Si": [2.41, 2.8], "Rh": [2.55, 2.63, 2.66, 2.68, 2.71, 2.77, 2.85, 2.88, 2.94]}, "next_atom_beyond_those_A": 3.52, "Voronoi_volume_A3": 13.5}, "nearest_atom_to_that_site_now_A": 2.13, "In_to_that_A": 2.13, "over_the_lowest_form_eV": {"r²SCAN": 0.0}}, {"form": "B", "In": {"height_A": -0.74, "neighbours_A": {"N": [2.23], "Rh": [2.61, 2.64, 2.85, 2.86, 2.91, 2.96]}, "next_atom_beyond_those_A": 3.06, "Voronoi_volume_A3": 17.9, "from_the_nearest_Rh_site_A": 0.37, "Bader_charge_e": 0.97}, "emptiest_Rh_site_before_it_was_emptied": {"height_A": -0.9, "neighbours_A": {"N": [2.08]}, "next_atom_beyond_those_A": 2.64, "Voronoi_volume_A3": 14.3}, "nearest_atom_to_that_site_now_A": 2.2, "In_to_that_A": 2.36, "over_the_lowest_form_eV": {"r²SCAN": 1.3}}, {"form": "C", "In": {"height_A": -0.84, "neighbours_A": {"N": [2.23], "Rh": [2.6, 2.74, 2.8, 2.82, 2.84, 2.88, 2.91, 3.04], "Si": [2.71]}, "next_atom_beyond_those_A": 3.45, "Voronoi_volume_A3": 17.2, "from_the_nearest_Rh_site_A": 0.36, "Bader_charge_e": 0.97}, "emptiest_Rh_site_before_it_was_emptied": {"height_A": -0.9, "neighbours_A": {"N": [2.08]}, "next_atom_beyond_those_A": 2.64, "Voronoi_volume_A3": 14.3}, "nearest_atom_to_that_site_now_A": 2.29, "In_to_that_A": 2.33, "over_the_lowest_form_eV": {"r²SCAN": 1.44}}, {"form": "D", "In": {"height_A": -0.77, "neighbours_A": {"N": [2.21], "Rh": [2.63, 2.67, 2.78, 2.78, 2.86, 2.92, 3.01]}, "next_atom_beyond_those_A": 3.11, "Voronoi_volume_A3": 17.5, "from_the_nearest_Rh_site_A": 0.33, "Bader_charge_e": 0.98}, "emptiest_Rh_site_before_it_was_emptied": {"height_A": -0.9, "neighbours_A": {"N": [2.08]}, "next_atom_beyond_those_A": 2.64, "Voronoi_volume_A3": 14.3}, "nearest_atom_to_that_site_now_A": 1.73, "In_to_that_A": 2.39, "host_atoms_well_off_their_sites": 1, "over_the_lowest_form_eV": {"r²SCAN": 1.53}}, {"form": "E", "In": {"height_A": -0.9, "neighbours_A": {"N": [2.43], "Rh": [2.62, 2.72, 2.74, 2.76, 2.77, 2.79, 2.91, 2.96, 3.0], "Si": [2.71]}, "next_atom_beyond_those_A": 3.47, "Voronoi_volume_A3": 16.4, "from_the_nearest_Rh_site_A": 0.2, "Bader_charge_e": 0.89}, "emptiest_Rh_site_before_it_was_emptied": {"height_A": -1.17, "neighbours_A": {"Si": [2.26], "Rh": [2.57, 2.58, 2.63, 2.64, 2.65, 2.67, 2.67, 2.68, 2.88]}, "next_atom_beyond_those_A": 3.03, "Voronoi_volume_A3": 13.5}, "nearest_atom_to_that_site_now_A": 1.95, "In_to_that_A": 4.53, "host_atoms_well_off_their_sites": 1, "over_the_lowest_form_eV": {"r²SCAN": 1.89}}], "lowest_form_over_the_lowest_state_of_In_here_eV": {"r²SCAN": 0.46, "PBEsol": 0.5, "RPBE": 0.39}, "main_hops": [{"hop": 1, "between_forms": ["B", "D"], "atoms_that_move_A": [["In", 2.06], ["Rh", 1.15]], "In_at_the_top": {"height_A": -0.78, "neighbours_A": {"N": [2.22], "Rh": [2.62, 2.67, 2.79, 2.79, 2.86, 2.92]}, "next_atom_beyond_those_A": 3.03, "Voronoi_volume_A3": 17.8, "Bader_charge_e": 0.97}, "top_over_its_two_ends_eV": {"r²SCAN": [0.37, 0.14]}, "top_over_the_lowest_form_eV": {"r²SCAN": 1.67}}, {"hop": 2, "between_forms": ["E", "C"], "atoms_that_move_A": [["Rh", 1.9]], "Rh_at_the_top": {"height_A": -0.84, "neighbours_A": {"Si": [2.26], "Rh": [2.54, 2.59, 2.62, 2.91], "N": [2.67]}, "next_atom_beyond_those_A": 3.0, "Voronoi_volume_A3": 17.0, "Bader_charge_e": -0.39}, "top_over_its_two_ends_eV": {"r²SCAN": [0.53, 0.98]}, "top_over_the_lowest_form_eV": {"r²SCAN": 2.42}}], "lowest_route_along_[-101]": {"hops_in_a_repeat": 27, "repeat_A": {"[-101]": 6.72, "[1-21]": 11.64}, "highest_hop": 2, "migration_barrier_eV": {"r²SCAN": 2.42, "PBEsol": 2.55, "RPBE": 2.19}}, "lowest_route_along_[1-21]": {"hops_in_a_repeat": 27, "repeat_A": {"[-101]": 6.72, "[1-21]": 11.64}, "highest_hop": 2, "migration_barrier_eV": {"r²SCAN": 2.42, "PBEsol": 2.55, "RPBE": 2.19}}}, {"defect": "In as an interstitial, or on a site beside an interstitial Rh atom", "searched": {"PET-MAD": {"starts": 270, "forms": 107, "paths": 916}, "r²SCAN": {"forms": 25, "paths": 12, "further_tops_looked_at": 13}}, "forms": [{"form": "A", "In": {"height_A": -0.87, "neighbours_A": {"Rh": [2.6, 2.61, 2.61, 2.75, 2.78, 2.8, 2.82, 2.83, 2.84], "N": [3.01, 3.06, 3.09, 3.1]}, "next_atom_beyond_those_A": 3.62, "Voronoi_volume_A3": 15.9, "from_the_nearest_Rh_site_A": 0.19, "Bader_charge_e": 0.86}, "Rh_atom_farthest_off_a_site": {"height_A": 0.98, "neighbours_A": {"N": [2.01, 2.18, 2.19]}, "next_atom_beyond_those_A": 2.44, "Voronoi_volume_A3": 14.0, "from_the_nearest_Rh_site_A": 2.41}, "In_to_that_A": 4.8, "host_atoms_well_off_their_sites": 2, "over_the_lowest_form_eV": {"r²SCAN": 0.0}}, {"form": "B", "In": {"height_A": -0.93, "neighbours_A": {"Rh": [2.67, 2.67, 2.7, 2.72, 2.76, 2.77, 2.77, 2.81, 2.9], "N": [2.96, 3.05], "Si": [3.12]}, "next_atom_beyond_those_A": 3.46, "Voronoi_volume_A3": 16.2, "from_the_nearest_Rh_site_A": 0.18, "Bader_charge_e": 0.83}, "Rh_atom_farthest_off_a_site": {"height_A": 1.2, "neighbours_A": {"N": [2.08, 2.26, 2.36], "Si": [2.34, 2.69], "Rh": [2.5]}, "next_atom_beyond_those_A": 2.75, "Voronoi_volume_A3": 14.4, "from_the_nearest_Rh_site_A": 2.21}, "In_to_that_A": 3.68, "host_atoms_well_off_their_sites": 1, "over_the_lowest_form_eV": {"r²SCAN": 0.72}}, {"form": "C", "In": {"height_A": -0.94, "neighbours_A": {"Rh": [2.62, 2.62, 2.72, 2.75, 2.76, 2.83, 2.84, 2.87, 2.88], "N": [2.99, 3.22], "Si": [3.17]}, "next_atom_beyond_those_A": 3.39, "Voronoi_volume_A3": 16.5, "from_the_nearest_Rh_site_A": 0.26, "Bader_charge_e": 0.79}, "Rh_atom_farthest_off_a_site": {"height_A": 1.22, "neighbours_A": {"N": [2.07, 2.27, 2.39], "Si": [2.33, 2.69], "Rh": [2.53]}, "next_atom_beyond_those_A": 2.72, "Voronoi_volume_A3": 14.4, "from_the_nearest_Rh_site_A": 2.25}, "In_to_that_A": 4.84, "host_atoms_well_off_their_sites": 2, "over_the_lowest_form_eV": {"r²SCAN": 2.79}}], "lowest_form_over_the_lowest_state_of_In_here_eV": {"r²SCAN": 0.61, "PBEsol": 0.5, "RPBE": 0.61}, "main_hops": [{"hop": 1, "between_forms": ["one that isn't listed", "one that isn't listed"], "atoms_that_move_A": [["Si", 1.21]], "Si_at_the_top": {"height_A": 0.99, "neighbours_A": {"N": [1.72, 1.77, 2.0]}, "next_atom_beyond_those_A": 2.33, "Voronoi_volume_A3": 9.5, "Bader_charge_e": 2.43}, "top_over_the_lowest_form_eV": {"r²SCAN": 3.82}}, {"hop": 2, "between_forms": ["B", "C"], "atoms_that_move_A": [["Rh", 2.42], ["In", 2.4], ["Rh", 2.36], ["Rh", 2.22]], "In_at_the_top": {"height_A": -0.91, "neighbours_A": {"Rh": [2.61, 2.68, 2.69, 2.76, 2.87, 2.88, 2.91, 2.99, 3.15], "N": [3.05, 3.13], "Si": [3.24]}, "next_atom_beyond_those_A": 3.32, "Voronoi_volume_A3": 17.7, "Bader_charge_e": 0.8}, "top_over_its_two_ends_eV": {"r²SCAN": [3.16, 1.09]}, "top_over_the_lowest_form_eV": {"r²SCAN": 3.88}}], "lowest_route_along_[-101]": {"hops_in_a_repeat": 24, "repeat_A": {"[-101]": 6.72, "[1-21]": 11.64}, "highest_hop": 2, "migration_barrier_eV": {"r²SCAN": 3.88, "PBEsol": 4.23, "RPBE": 3.72}}, "lowest_route_along_[1-21]": {"hops_in_a_repeat": 24, "repeat_A": {"[-101]": 6.72, "[1-21]": 11.64}, "highest_hop": 2, "migration_barrier_eV": {"r²SCAN": 3.88, "PBEsol": 4.23, "RPBE": 3.72}}}], "result": {"in the perfect crystal": {"carried_in_r²SCAN_by": "In in place of Rh, with one Rh vacancy", "activation_energy_eV": {"r²SCAN": 3.43, "PBEsol": 3.76, "RPBE": 3.17}}, "along [-101]": {"carried_in_r²SCAN_by": "In in place of Rh, with one Rh vacancy", "activation_energy_eV": {"r²SCAN": 2.87, "PBEsol": 3.05, "RPBE": 2.58}}, "along [1-21]": {"carried_in_r²SCAN_by": "In in place of Rh, with one Rh vacancy", "activation_energy_eV": {"r²SCAN": 2.87, "PBEsol": 3.05, "RPBE": 2.58}}, "segregation_energy_eV_negative_if_bound": {"r²SCAN": -0.76, "PBEsol": -0.82, "RPBE": -0.71}, "easiest_top_over_the_lowest_state_in_the_perfect_crystal_eV": {"r²SCAN": 2.12, "PBEsol": 2.24, "RPBE": 1.87}, "easiest_direction_less_the_perfect_crystal_eV": {"r²SCAN": -0.55, "PBEsol": -0.71, "RPBE": -0.59}, "agreement": "The methods agree on the sign. In r²SCAN, PBEsol and RPBE the activation energy is lower along the interface. They span 0.16 eV, or 23% of the largest.", "with_the_segregation_energy_counted": {"about": "That difference plus the segregation energy is the change in the activation energy of the flux of In, while it's dilute and in equilibrium with the perfect crystal. A strongly bound one soon fills its sites, and then gains less.", "easiest_direction_less_the_perfect_crystal_eV": {"r²SCAN": -1.31, "PBEsol": -1.53, "RPBE": -1.3}, "agreement": "The methods agree on the sign. In r²SCAN, PBEsol and RPBE that flux has a lower activation energy along the interface. They span 0.23 eV, or 15% of the largest."}, "log10_rates": {"about": "The common logarithm of (kT/h) exp(−E/kT), per second, with that activation energy as E. The prefactor is assumed, and entropies and correlation are left out, so it may be off by a few powers of ten.", "at_100_C": {"easiest direction": {"r²SCAN": -25.9, "PBEsol": -28.3, "RPBE": -22.0, "spread": 6.3}, "perfect crystal": {"r²SCAN": -33.4, "PBEsol": -37.9, "RPBE": -29.9, "spread": 8.0}}, "at_400_C": {"easiest direction": {"r²SCAN": -8.3, "PBEsol": -9.7, "RPBE": -6.2, "spread": 3.5}, "perfect crystal": {"r²SCAN": -12.5, "PBEsol": -15.0, "RPBE": -10.6, "spread": 4.4}}}}, "structures": {"of": "In in place of Rh, with one Rh vacancy, at the interface, relaxed in r²SCAN", "cell_A": [[13.4368, 0.0, 0.0], [-6.7184, 11.6366, 0.0], [0.0, 0.0, 22.7301]], "interface_at_z_A": 11.37, "symbols": "Si Si Si N N N N Si Si Si N N N N Si Si Si N N N N Si Si Si N N N N Si Si Si N N N N Si Si Si N N N N Rh Rh Rh Rh Rh Rh Rh Rh Rh Rh Rh Rh Rh Rh Rh Rh Rh Rh Rh Rh Rh Rh Rh Rh Rh Si Si Si N N N N Si Si Si N N N N Si Si Si N N N N Si Si Si N N N N Si Si Si N N N N Si Si Si N N N N Si Si Si N N N N Si Si Si N N N N Si Si Si N N N N Si Si Si N N N N Si Si Si N N N N Si Si Si N N N N Si Si Si N N N N Si Si Si N N N N Si Si Si N N N N Si Si Si N N N N Si Si Si N N N N Si Si Si N N N N Rh Rh Rh Rh Rh Rh Rh Rh Rh Rh Rh Rh Rh Rh Rh Rh Rh Rh Rh Rh Rh Rh Rh Rh Rh Rh Rh Rh Rh Rh Rh Rh Rh Rh Rh Rh Rh Rh Rh Rh Rh Rh Rh Rh Rh Rh Rh Rh Rh Rh Rh Rh Rh Rh Rh Rh Rh Rh Rh Rh Rh Rh Rh Rh Rh Rh Rh Rh Rh Rh Rh Rh Rh Rh Rh Rh Rh Rh Rh Rh Rh Rh Rh Rh Rh Rh Rh Rh Rh Rh Rh Rh Rh Rh Rh Rh Rh Rh In", "lowest_form_A": [[5.54, 6.32, 21.01], [5.15, 9.35, 21.0], [2.75, 7.55, 20.96], [4.5, 7.74, 21.07], [11.21, 1.06, 20.9], [6.91, 1.42, 20.9], [2.03, 9.16, 20.9], [-1.2, 10.26, 21.0], [5.16, 1.6, 20.96], [-4.02, 11.43, 21.01], [-2.27, 11.63, 21.07], [4.49, 4.95, 20.89], [0.19, 5.29, 20.89], [2.04, 1.4, 20.89], [-1.2, 2.49, 20.96], [-1.53, 5.52, 21.01], [9.48, 3.67, 21.0], [-2.23, 3.91, 21.07], [-2.25, 8.87, 20.9], [6.88, 9.14, 20.9], [8.8, 5.27, 20.9], [7.87, 1.4, 22.33], [1.57, 10.0, 22.33], [10.71, 0.25, 22.33], [8.96, 0.0, 22.29], [2.17, 6.68, 22.28], [6.59, 6.1, 22.42], [4.6, 10.22, 22.42], [1.18, 5.32, 22.3], [1.52, 2.25, 22.3], [4.01, 4.08, 22.3], [2.24, 3.88, 22.2], [-4.73, 10.64, 22.42], [-0.17, 10.3, 22.42], [4.7, 2.54, 22.28], [7.78, 9.15, 22.37], [8.34, 6.04, 22.37], [-2.68, 8.09, 22.37], [-4.48, 7.76, 22.28], [9.01, 2.75, 22.42], [-0.16, 2.42, 22.28], [-1.86, 6.54, 22.42], [-5.71, 11.63, 1.37], [-0.47, 2.35, 1.54], [-1.8, 4.59, 1.66], [-3.11, 6.84, 1.65], [-4.36, 9.4, 1.65], [3.65, 0.03, 1.66], [2.27, 2.32, 1.72], [0.87, 4.64, 1.72], [-0.51, 6.89, 1.37], [-1.77, 9.26, 1.48], [-0.43, 11.61, 1.4], [4.92, 2.31, 1.54], [3.58, 4.69, 1.72], [2.26, 6.99, 1.54], [0.9, 9.22, 1.62], [8.96, 0.0, 1.68], [7.53, 2.38, 1.62], [6.22, 4.76, 1.37], [4.87, 7.02, 1.66], [3.6, 9.34, 1.4], [11.73, 0.05, 1.62], [10.27, 2.33, 1.4], [8.9, 4.66, 1.48], [7.47, 7.04, 1.65], [6.3, 9.36, 1.48], [5.61, 6.37, 12.33], [5.22, 9.51, 12.32], [2.82, 7.52, 12.36], [4.59, 7.84, 12.38], [11.24, 1.24, 12.4], [6.79, 1.45, 12.37], [2.15, 9.1, 12.38], [-1.19, 10.28, 12.3], [5.13, 1.81, 12.29], [-4.04, 11.54, 12.26], [-2.28, 11.76, 12.23], [4.5, 5.03, 12.31], [0.13, 5.28, 12.27], [1.94, 1.45, 12.3], [-1.22, 2.63, 12.39], [-1.6, 5.6, 12.32], [9.28, 3.78, 12.34], [11.06, 3.99, 12.39], [-2.19, 8.87, 12.3], [6.95, 9.34, 12.24], [8.7, 5.39, 12.34], [7.88, 1.44, 13.67], [1.55, 10.06, 13.65], [10.69, 0.28, 13.68], [8.95, 0.04, 13.6], [2.24, 6.69, 13.76], [6.52, 6.39, 13.8], [4.72, 10.33, 13.76], [1.17, 5.31, 13.68], [1.5, 2.31, 13.7], [3.95, 4.15, 13.72], [2.22, 3.92, 13.58], [-4.46, 10.67, 13.73], [-0.2, 10.25, 13.72], [4.64, 2.55, 13.78], [7.95, 9.28, 13.67], [8.25, 6.25, 13.74], [-2.74, 8.01, 13.7], [-4.48, 7.85, 13.66], [8.87, 2.89, 13.75], [-0.22, 2.58, 13.8], [-2.03, 6.42, 13.77], [5.5, 6.39, 15.2], [5.19, 9.42, 15.17], [2.71, 7.61, 15.18], [4.46, 7.81, 15.15], [11.18, 1.08, 15.18], [6.93, 1.46, 15.16], [1.99, 9.21, 15.15], [-1.2, 10.26, 15.17], [5.19, 1.66, 15.17], [-3.98, 11.5, 15.17], [4.48, 0.05, 15.14], [4.47, 4.97, 15.18], [0.21, 5.35, 15.15], [1.99, 1.46, 15.16], [-1.23, 2.51, 15.2], [-1.54, 5.53, 15.19], [9.42, 3.74, 15.18], [11.17, 3.93, 15.16], [-2.23, 8.84, 15.17], [6.94, 9.26, 15.14], [8.72, 5.36, 15.17], [7.91, 1.45, 16.59], [1.52, 10.06, 16.59], [10.69, 0.22, 16.6], [8.95, 0.03, 16.59], [2.22, 6.76, 16.61], [6.49, 6.36, 16.64], [4.71, 10.26, 16.62], [1.19, 5.33, 16.59], [1.52, 2.3, 16.6], [3.98, 4.1, 16.61], [2.23, 3.91, 16.58], [-4.49, 10.64, 16.61], [-0.23, 10.24, 16.62], [4.71, 2.5, 16.62], [7.92, 9.22, 16.59], [8.24, 6.19, 16.62], [-2.74, 7.99, 16.6], [-4.49, 7.8, 16.6], [8.93, 2.89, 16.62], [-0.24, 2.48, 16.63], [-2.01, 6.38, 16.64], [5.52, 6.36, 18.09], [5.18, 9.39, 18.07], [2.72, 7.59, 18.06], [4.47, 7.78, 18.09], [11.2, 1.05, 18.05], [6.94, 1.46, 18.04], [1.99, 9.19, 18.04], [-1.2, 10.24, 18.07], [5.18, 1.63, 18.06], [-4.0, 11.46, 18.08], [4.47, 0.02, 18.08], [4.49, 4.93, 18.05], [0.21, 5.34, 18.04], [1.99, 1.43, 18.04], [-1.21, 2.48, 18.07], [-1.54, 5.52, 18.08], [9.44, 3.71, 18.07], [-2.25, 3.9, 18.09], [-2.23, 8.81, 18.05], [6.94, 9.22, 18.04], [8.72, 5.31, 18.05], [7.92, 1.43, 19.48], [1.52, 10.04, 19.48], [10.7, 0.19, 19.48], [8.95, 0.01, 19.51], [2.23, 6.74, 19.49], [6.51, 6.33, 19.54], [4.7, 10.22, 19.53], [1.2, 5.32, 19.47], [1.52, 2.28, 19.48], [3.99, 4.07, 19.48], [2.24, 3.89, 19.49], [-4.5, 10.61, 19.52], [-0.23, 10.23, 19.52], [4.7, 2.47, 19.5], [7.91, 9.18, 19.48], [8.26, 6.16, 19.5], [-2.74, 7.97, 19.49], [-4.48, 7.77, 19.51], [8.96, 2.86, 19.52], [-0.23, 2.46, 19.5], [-2.01, 6.37, 19.54], [-4.47, 10.87, 3.79], [0.88, 1.52, 3.76], [-0.46, 3.82, 3.83], [-1.77, 6.17, 3.8], [-3.1, 8.5, 3.75], [-1.77, 10.85, 3.8], [3.63, 1.54, 3.82], [2.24, 3.86, 3.88], [0.89, 6.21, 3.77], [-0.44, 8.5, 3.8], [0.89, 10.84, 3.8], [6.29, 1.52, 3.69], [4.95, 3.86, 3.76], [3.56, 6.23, 3.83], [2.25, 8.54, 3.69], [3.6, 10.84, 3.8], [8.96, 1.55, 3.8], [7.6, 3.86, 3.82], [6.25, 6.18, 3.8], [4.91, 8.53, 3.8], [6.28, 10.85, 3.82], [11.62, 1.54, 3.69], [10.3, 3.84, 3.8], [8.93, 6.16, 3.75], [7.61, 8.55, 3.75], [-3.13, 10.04, 5.95], [2.23, 0.75, 5.93], [0.89, 3.08, 6.03], [-0.43, 5.41, 5.96], [-1.78, 7.72, 5.96], [-0.46, 10.06, 5.98], [4.95, 0.76, 5.98], [3.59, 3.05, 6.03], [2.26, 5.41, 6.03], [0.91, 7.74, 5.98], [2.23, 10.05, 5.96], [7.63, 0.76, 5.95], [6.28, 3.06, 5.99], [4.93, 5.38, 5.95], [3.57, 7.74, 5.99], [4.94, 10.05, 6.0], [10.32, 0.74, 5.95], [8.98, 3.09, 5.99], [7.62, 5.4, 5.97], [6.28, 7.73, 5.97], [-5.82, 10.06, 5.97], [12.98, 0.75, 5.99], [11.66, 3.05, 6.0], [10.3, 5.4, 5.96], [-4.48, 7.72, 5.88], [-1.82, 9.3, 8.17], [3.54, -0.02, 8.08], [2.25, 2.24, 8.19], [0.92, 4.62, 8.19], [-0.42, 6.97, 8.14], [0.86, 9.28, 8.17], [6.29, 0.0, 8.14], [4.94, 2.29, 8.26], [3.61, 4.59, 8.18], [2.24, 6.91, 8.28], [3.56, 9.24, 8.16], [8.98, -0.04, 8.13], [7.68, 2.32, 8.16], [6.28, 4.58, 8.15], [4.93, 6.89, 8.11], [6.28, 9.23, 8.18], [4.96, 11.54, 8.22], [10.36, 2.28, 8.16], [9.0, 4.64, 8.18], [7.65, 6.96, 8.14], [-4.47, 9.22, 8.12], [0.88, -0.03, 8.15], [-0.41, 2.29, 8.28], [-1.74, 4.63, 8.11], [-3.17, 6.97, 8.13], [-0.51, 8.56, 10.41], [-1.85, 11.06, 10.23], [0.81, 6.22, 10.49], [2.12, 8.55, 10.36], [0.87, 10.84, 10.32], [6.48, 1.54, 10.33], [5.04, 3.77, 10.66], [3.49, 5.99, 10.55], [4.82, 8.34, 10.29], [3.58, 10.75, 10.35], [9.06, 1.49, 10.31], [7.74, 3.82, 10.38], [6.34, 6.13, 10.2], [7.61, 8.44, 10.46], [6.28, 10.7, 10.5], [11.65, 1.37, 10.38], [10.49, 3.82, 10.31], [8.99, 6.18, 10.46], [-3.14, 8.55, 10.48], [-4.51, 10.75, 10.17], [0.91, 1.36, 10.46], [-0.25, 3.81, 10.54], [-1.82, 6.25, 10.17], [2.43, 3.51, 10.63]], "top_of_the_easiest_route_A": [[5.54, 6.32, 21.01], [5.15, 9.35, 21.0], [2.75, 7.55, 20.96], [4.5, 7.74, 21.07], [11.21, 1.06, 20.9], [6.91, 1.42, 20.9], [2.03, 9.16, 20.9], [-1.2, 10.26, 21.0], [5.16, 1.6, 20.96], [-4.02, 11.43, 21.01], [-2.27, 11.63, 21.07], [4.49, 4.95, 20.89], [0.19, 5.29, 20.89], [2.04, 1.4, 20.89], [-1.2, 2.49, 20.96], [-1.53, 5.52, 21.01], [9.48, 3.67, 21.0], [-2.23, 3.91, 21.07], [-2.25, 8.87, 20.9], [6.88, 9.14, 20.9], [8.8, 5.27, 20.9], [7.87, 1.4, 22.33], [1.57, 10.0, 22.33], [10.71, 0.25, 22.33], [8.96, 0.0, 22.29], [2.17, 6.68, 22.28], [6.59, 6.1, 22.42], [4.6, 10.22, 22.42], [1.18, 5.32, 22.3], [1.52, 2.25, 22.3], [4.01, 4.08, 22.3], [2.24, 3.88, 22.2], [-4.73, 10.64, 22.42], [-0.17, 10.3, 22.42], [4.7, 2.54, 22.28], [7.78, 9.15, 22.37], [8.34, 6.04, 22.37], [-2.68, 8.09, 22.37], [-4.48, 7.76, 22.28], [9.01, 2.75, 22.42], [-0.16, 2.42, 22.28], [-1.86, 6.54, 22.42], [-5.71, 11.63, 1.37], [-0.47, 2.35, 1.54], [-1.8, 4.59, 1.66], [-3.11, 6.84, 1.65], [-4.36, 9.4, 1.65], [3.65, 0.03, 1.66], [2.27, 2.32, 1.72], [0.87, 4.64, 1.72], [-0.51, 6.89, 1.37], [-1.77, 9.26, 1.48], [-0.43, 11.61, 1.4], [4.92, 2.31, 1.54], [3.58, 4.69, 1.72], [2.26, 6.99, 1.54], [0.9, 9.22, 1.62], [8.96, 0.0, 1.68], [7.53, 2.38, 1.62], [6.22, 4.76, 1.37], [4.87, 7.02, 1.66], [3.6, 9.34, 1.4], [11.73, 0.05, 1.62], [10.27, 2.33, 1.4], [8.9, 4.66, 1.48], [7.47, 7.04, 1.65], [6.3, 9.36, 1.48], [5.58, 6.38, 12.32], [5.17, 9.55, 12.29], [2.8, 7.53, 12.36], [4.57, 7.85, 12.38], [11.18, 1.23, 12.38], [6.75, 1.48, 12.4], [2.1, 9.09, 12.38], [-1.3, 10.32, 12.47], [5.08, 1.78, 12.33], [-4.08, 11.42, 12.28], [-2.31, 11.73, 12.38], [4.46, 5.03, 12.29], [0.1, 5.28, 12.28], [1.96, 1.38, 12.23], [-1.25, 2.61, 12.38], [-1.62, 5.59, 12.31], [9.27, 3.77, 12.33], [11.04, 3.98, 12.39], [-2.28, 8.94, 12.34], [6.91, 9.36, 12.24], [8.7, 5.38, 12.32], [7.86, 1.44, 13.68], [1.54, 10.05, 13.67], [10.66, 0.28, 13.68], [8.92, 0.04, 13.61], [2.23, 6.68, 13.76], [6.5, 6.38, 13.79], [4.69, 10.33, 13.76], [1.16, 5.29, 13.67], [1.51, 2.3, 13.65], [3.92, 4.15, 13.7], [2.2, 3.9, 13.58], [-4.53, 10.65, 13.77], [-0.21, 10.26, 13.79], [4.61, 2.56, 13.8], [7.9, 9.26, 13.69], [8.23, 6.24, 13.72], [-2.78, 8.03, 13.7], [-4.52, 7.84, 13.66], [8.85, 2.89, 13.75], [-0.22, 2.53, 13.76], [-2.05, 6.44, 13.76], [5.49, 6.39, 15.2], [5.16, 9.42, 15.17], [2.7, 7.6, 15.18], [4.45, 7.81, 15.15], [11.17, 1.09, 15.17], [6.91, 1.46, 15.17], [1.98, 9.21, 15.16], [-1.22, 10.25, 15.22], [5.17, 1.66, 15.18], [-4.01, 11.5, 15.18], [4.46, 0.04, 15.16], [4.45, 4.97, 15.17], [0.2, 5.35, 15.15], [1.98, 1.46, 15.14], [-1.23, 2.5, 15.19], [-1.56, 5.54, 15.18], [9.41, 3.74, 15.18], [11.17, 3.92, 15.15], [-2.26, 8.84, 15.19], [6.91, 9.24, 15.15], [8.71, 5.35, 15.17], [7.9, 1.45, 16.6], [1.52, 10.06, 16.6], [10.68, 0.22, 16.6], [8.94, 0.03, 16.59], [2.2, 6.76, 16.62], [6.48, 6.36, 16.64], [4.69, 10.26, 16.63], [1.18, 5.33, 16.59], [1.51, 2.3, 16.59], [3.97, 4.1, 16.6], [2.22, 3.91, 16.58], [-4.51, 10.64, 16.62], [-0.24, 10.23, 16.65], [4.69, 2.5, 16.63], [7.9, 9.21, 16.59], [8.23, 6.18, 16.61], [-2.75, 7.98, 16.62], [-4.5, 7.79, 16.61], [8.92, 2.88, 16.62], [-0.24, 2.47, 16.62], [-2.02, 6.38, 16.64], [5.51, 6.36, 18.09], [5.17, 9.39, 18.07], [2.72, 7.59, 18.06], [4.47, 7.78, 18.08], [11.2, 1.05, 18.05], [6.93, 1.46, 18.05], [1.99, 9.19, 18.04], [-1.21, 10.24, 18.09], [5.18, 1.63, 18.06], [-4.01, 11.46, 18.08], [4.46, 0.02, 18.09], [4.48, 4.93, 18.05], [0.2, 5.34, 18.04], [1.99, 1.43, 18.03], [-1.21, 2.48, 18.06], [-1.55, 5.51, 18.08], [9.44, 3.71, 18.07], [-2.25, 3.9, 18.08], [-2.24, 8.81, 18.06], [6.92, 9.22, 18.04], [8.71, 5.31, 18.05], [7.92, 1.44, 19.48], [1.52, 10.04, 19.48], [10.7, 0.19, 19.48], [8.95, 0.01, 19.51], [2.23, 6.74, 19.49], [6.5, 6.33, 19.53], [4.69, 10.22, 19.53], [1.19, 5.32, 19.47], [1.52, 2.28, 19.48], [3.98, 4.07, 19.48], [2.23, 3.89, 19.49], [-4.51, 10.61, 19.53], [-0.23, 10.23, 19.53], [4.7, 2.47, 19.5], [7.9, 9.18, 19.49], [8.25, 6.16, 19.5], [-2.74, 7.97, 19.5], [-4.49, 7.77, 19.52], [8.96, 2.85, 19.52], [-0.23, 2.46, 19.49], [-2.02, 6.37, 19.54], [-4.46, 10.87, 3.8], [0.9, 1.52, 3.77], [-0.46, 3.83, 3.82], [-1.77, 6.19, 3.79], [-3.1, 8.51, 3.75], [-1.77, 10.86, 3.8], [3.64, 1.54, 3.83], [2.26, 3.86, 3.88], [0.89, 6.21, 3.76], [-0.45, 8.51, 3.8], [0.89, 10.84, 3.79], [6.3, 1.52, 3.7], [4.96, 3.87, 3.76], [3.57, 6.23, 3.83], [2.26, 8.54, 3.68], [3.6, 10.84, 3.8], [8.98, 1.55, 3.8], [7.62, 3.87, 3.81], [6.26, 6.19, 3.8], [4.92, 8.53, 3.8], [6.3, 10.85, 3.82], [11.64, 1.53, 3.7], [10.31, 3.85, 3.8], [8.93, 6.18, 3.75], [7.62, 8.56, 3.75], [-3.13, 10.07, 5.96], [2.25, 0.76, 5.98], [0.9, 3.08, 6.01], [-0.42, 5.41, 5.94], [-1.78, 7.75, 5.98], [-0.44, 10.07, 5.97], [4.96, 0.75, 6.01], [3.61, 3.05, 6.02], [2.26, 5.42, 6.0], [0.91, 7.74, 5.96], [2.25, 10.06, 5.94], [7.64, 0.77, 5.95], [6.29, 3.06, 5.98], [4.93, 5.38, 5.95], [3.58, 7.75, 5.99], [4.95, 10.05, 6.0], [10.34, 0.73, 5.94], [8.99, 3.09, 5.98], [7.62, 5.4, 5.96], [6.29, 7.74, 5.97], [-5.81, 10.08, 5.98], [13.01, 0.74, 6.02], [11.66, 3.04, 5.96], [10.31, 5.42, 5.95], [-4.47, 7.75, 5.89], [-1.83, 9.33, 8.18], [3.56, -0.04, 8.21], [2.25, 2.28, 8.17], [0.92, 4.63, 8.16], [-0.44, 6.96, 8.11], [0.88, 9.28, 8.12], [6.34, -0.0, 8.15], [4.95, 2.3, 8.26], [3.6, 4.61, 8.16], [2.24, 6.93, 8.27], [3.58, 9.25, 8.16], [9.01, -0.04, 8.11], [7.69, 2.33, 8.17], [6.28, 4.58, 8.12], [4.94, 6.9, 8.09], [6.29, 9.24, 8.2], [4.98, 11.53, 8.21], [10.37, 2.26, 8.14], [9.02, 4.64, 8.16], [7.67, 6.95, 8.15], [-4.51, 9.23, 8.1], [0.92, -0.05, 8.22], [-0.41, 2.29, 8.26], [-1.74, 4.59, 8.05], [-3.16, 6.98, 8.13], [-1.63, 11.06, 10.32], [3.56, 1.65, 10.42], [2.27, 3.84, 10.3], [0.82, 6.16, 10.51], [2.11, 8.55, 10.33], [1.0, 10.87, 10.28], [6.52, 1.58, 10.36], [5.0, 3.86, 10.62], [3.48, 6.05, 10.54], [4.83, 8.32, 10.28], [3.72, 10.72, 10.42], [9.1, 1.47, 10.31], [7.73, 3.84, 10.4], [6.34, 6.09, 10.19], [7.52, 8.36, 10.48], [6.54, 10.73, 10.53], [11.72, 1.35, 10.38], [10.48, 3.76, 10.3], [8.99, 6.17, 10.43], [-3.93, 10.01, 10.52], [0.97, 1.48, 10.42], [-0.3, 3.79, 10.51], [-1.85, 6.11, 10.13], [-0.74, 8.45, 10.53]]}, "run_times": ["search for forms and paths on the learned potential PET-MAD, 33 runs (107 to 294 atoms): 3 to 3,668 s each on 8 vCPUs (AMD EPYC, AMD EPYC 9755, Intel Xeon).", "search for forms and paths on the learned potential PET-MAD, 3 runs (292 to 294 atoms): 68 to 17,430 s each on 16 vCPUs (AMD EPYC, AMD EPYC 9755, Intel Xeon).", "force constants on the learned potential PET-MAD, from which DFT's optimiser starts, 25 runs (292 to 294 atoms): 92 to 855 s each on 8 vCPUs (AMD EPYC, AMD EPYC 9755, Intel Xeon).", "r²SCAN relaxations of forms, paths and saddles in the DFT code, 37 runs (292 to 294 atoms): 12 to 407 s each on one H100.", "r²SCAN single point, with a search for lower electronic states, in the DFT code, 20 runs (107 to 294 atoms): 35 to 133 s each on one H100.", "PBEsol stresses of the perfect crystal, for its lattice, in the DFT code (1 atoms): 6 s on 16 vCPUs (AMD EPYC).", "PBEsol single point, with a search for lower electronic states, in the DFT code, 8 runs (107 to 294 atoms): 22 to 58 s each on one H100.", "RPBE stresses of the perfect crystal, for its lattice, in the DFT code (1 atoms): 5 s on 16 vCPUs (AMD EPYC).", "RPBE single point, with a search for lower electronic states, in the DFT code, 8 runs (107 to 294 atoms): 24 to 62 s each on one H100.", "r²SCAN single point, with a search for lower electronic states, in the DFT code (293 atoms): 112 s on one H200.", "PBEsol single point, with a search for lower electronic states, in the DFT code, 2 runs (108 to 293 atoms): 21 to 47 s each on one H200.", "RPBE single point, with a search for lower electronic states, in the DFT code, 2 runs (108 to 293 atoms): 22 to 56 s each on one H200.", "r²SCAN relaxations of forms, paths and saddles in the DFT code, 5 runs (107 to 108 atoms): 347 to 544 s each on 8 vCPUs (AMD EPYC 9755)."]}